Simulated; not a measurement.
{"material": "amorphous SiO₂/largely crystalline HfO₂ with an oxide layer of 75% Ti and 25% V", "family": "dipole layers between amorphous silica and largely crystalline hafnia", "design": {"dopant": "V", "codopant": "Ti", "share": 75}, "added_cations_1e14_per_cm2": {"Ti": 5.44, "V": 1.81}, "method": "Learned potentials made this structure. NEP89 quenched the two films, and PET-MAD relaxed them, and then, with every mass set to 25 u, melted the middle of the stack at 5000 K, held it at 3200 K for 4.5 ps, cooled it to 1400 K in 9 ps and then to 100 K, and relaxed it. r²SCAN at 500 eV (PAW, Γ point, dipole correction) then relaxed it for up to 12 steps, towards 0.12 eV/Å. Atoms tagged 0 stayed where the potentials put them, and those tagged 2 moved as one body. The undoped stacks' and crystalline oxides' values were calculated beforehand in the DFT code, with the same PAW files. A threshold shift is the vacuum step of a blank, which is the same stack with a layer of HfO₂, less this stack's.", "check_against_measurements": "This method missed its check: for six elements, differences between mean shifts were 0.32 V off, where 0.25 was allowed and predicting no change gives 0.44. That supports a large change's direction, and not its size. The other quantities are unchecked. Measured with Ti alone, in other stacks: about +0.25 V for 1 nm of its oxide (Maeng et al., Applied Physics Letters 96, 082905, 2010). No measured shift was compared for V.", "limits": "There is no silicon channel, gate metal or fixed charge, and the layer was put at the interface by hand. The potentials have no explicit long-range electrostatics. PET-MAD's energies favour large dipoles more than r²SCAN's do, so it probably exaggerates differences between layers. The slab's free faces can set its gap. The melt's height is fixed by an assumed volume for each oxide, which the added thickness mostly repeats.", "note": "This is one small glass. Its step scatters from glass to glass by 0.6 to 1.2 V, depending on the layer, so only the mean of many is a prediction. A state's shares are as the DFT code divides it among the atoms, and another division would give other shares.", "zero_of_the_shifts": "The blank only adds HfO₂ to HfO₂, which should shift nothing, yet its vacuum step lies 0.26 ± 0.05 V from that of the stack with no layer, for an unknown cause. So the zero of these shifts is unsure by about that much, and those from the blank were mostly more negative than the measured ones. This layer's mean shift is negative from the blank and positive from the stack with no layer, so the calculation doesn't show which way it moves a threshold.", "threshold_shift_of_all_cells_V": {"mean": -0.18, "standard_error": 0.066, "cells": 126, "mean_from_the_stack_with_no_layer": 0.095}, "r2SCAN": {"vacuum_step_hafnia_less_silica_eV": -2.368, "slab_gap_eV": 2.713, "highest_filled_state_shares": {"O": 0.96, "Si": 0.01, "Hf": 0.01, "Ti": 0.02, "V": 0.01}, "lowest_empty_state_shares": {"O": 0.25, "Si": 0.01, "Hf": 0.01, "Ti": 0.07, "V": 0.66}, "threshold_shift_V": 0.424, "largest_force_left_eV_per_angstrom": 0.116, "dopants": {"Ti": {"effective_coordination_number": 4.3, "oxygen_bond_angstrom": 1.865, "share_of_its_oxygens_on_Si": 0.5, "share_of_its_oxygens_on_Hf": 0.46}, "V": {"effective_coordination_number": 3.76, "oxygen_bond_angstrom": 1.71, "share_of_its_oxygens_on_Si": 0.25, "share_of_its_oxygens_on_Hf": 0.38}}, "Si_O_Si_bridges": 39, "oxygens_on_one_Si": 18, "O_O_bonds": 0}, "structure_from_the_learned_potentials": {"cell_angstrom": [10.5, 10.5, 29.0], "elements": "O O O O O Si Si O Si Si Si Si O O O O O O Si O O O Si O Si Si O Si Si O O O O O O Si O O O O Si O O O O Si Si Si O O O Si Si Si O O O O O O O Si O O O Si O O Si Si O O Hf Hf O Hf Hf O Hf O O O O O Hf O O O O Hf O O Hf Hf Hf Hf Hf O Hf O O Hf Hf O O O O O O O O Hf O O Hf O Hf O O O O O Hf O O Hf O O O O O Hf O O O O Hf O Hf O O O Hf O O O O Ti O O V O O O O O O V Ti O O Ti O O O Ti Ti O Ti", "tags": "1110001010101101001111000100110001011100111010110101001111011100011100002121211222111211111221211111222121112222222222212111111221222111211212221111111111111111111111111", "positions_angstrom": [[7.233, 0.655, 9.513], [1.162, 8.024, 9.353], [1.016, 10.196, 14.266], [3.056, 2.138, 5.175], [9.836, 2.84, 7.468], [6.588, 8.017, 8.424], [9.256, 8.278, 11.194], [6.633, 6.939, 7.22], [2.736, 8.242, 9.159], [5.746, 5.693, 6.732], [6.282, 5.197, 13.491], [9.728, 3.36, 5.913], [9.228, 9.655, 10.353], [1.714, 8.279, 16.282], [7.892, 8.933, 8.27], [1.334, 1.249, 12.109], [4.562, 0.267, 6.342], [6.863, 2.815, 7.408], [6.404, 7.512, 11.54], [0.343, 3.569, 11.312], [6.577, 1.532, 11.938], [6.401, 7.416, 9.91], [1.737, 2.535, 6.009], [1.404, 1.349, 7.085], [3.181, 6.99, 6.588], [0.513, 6.582, 9.709], [0.522, 5.616, 8.417], [4.098, 9.515, 7.209], [8.377, 1.382, 16.088], [3.088, 9.854, 12.483], [2.936, 9.624, 8.36], [5.341, 8.984, 8.098], [10.031, 4.957, 6.038], [9.234, 1.665, 11.831], [1.696, 6.51, 6.187], [0.189, 1.97, 11.2], [3.565, 8.31, 10.516], [1.742, 7.462, 13.85], [3.284, 7.019, 8.222], [5.412, 4.876, 8.094], [2.086, 0.363, 13.206], [0.435, 1.613, 9.629], [5.953, 6.106, 12.175], [1.871, 3.975, 6.777], [7.116, 3.896, 13.01], [6.883, 3.196, 5.813], [0.13, 7.535, 13.626], [2.598, 7.42, 15.218], [3.531, 8.483, 6.086], [2.814, 5.9, 15.732], [0.426, 2.668, 5.053], [4.234, 9.466, 11.424], [5.512, 3.273, 8.208], [0.095, 1.511, 8.04], [9.532, 6.978, 10.238], [7.895, 7.948, 11.991], [1.377, 5.967, 10.934], [10.387, 8.483, 12.336], [6.562, 4.777, 5.684], [4.769, 0.254, 10.582], [9.401, 5.43, 16.305], [8.461, 10.214, 9.037], [9.449, 0.382, 7.942], [4.343, 6.039, 6.008], [8.344, 2.953, 5.205], [6.045, 1.269, 10.441], [5.563, 2.655, 9.704], [5.482, 8.718, 12.111], [0.892, 5.282, 6.878], [4.426, 1.811, 5.966], [4.299, 2.592, 7.389], [5.72, 2.302, 5.118], [7.439, 1.869, 23.517], [0.384, 2.923, 19.83], [2.186, 0.725, 23.936], [0.496, 8.068, 19.81], [3.939, 1.876, 23.517], [5.542, 9.576, 20.248], [9.183, 0.217, 18.58], [2.183, 5.979, 23.944], [0.436, 3.129, 21.938], [9.186, 8.418, 23.886], [2.198, 6.928, 20.266], [0.669, 6.67, 18.348], [3.941, 2.825, 19.81], [5.691, 0.725, 23.94], [4.587, 9.032, 17.965], [8.242, 7.186, 17.881], [2.156, 1.793, 20.13], [7.408, 3.131, 19.837], [5.85, 1.813, 19.679], [0.434, 5.654, 22.13], [3.934, 7.129, 23.514], [2.015, 0.386, 18.656], [9.187, 9.786, 22.408], [5.459, 5.458, 18.432], [7.594, 8.072, 19.778], [5.616, 4.27, 20.29], [8.114, 7.12, 15.826], [9.271, 6.922, 20.092], [9.184, 5.977, 23.947], [0.436, 1.872, 23.517], [5.688, 9.79, 22.412], [3.836, 1.249, 18.332], [5.686, 5.981, 23.944], [1.257, 3.783, 15.571], [5.001, 0.359, 16.2], [7.426, 1.319, 17.434], [7.439, 0.404, 22.119], [5.686, 3.167, 23.892], [9.187, 3.164, 23.9], [2.186, 9.792, 22.408], [2.183, 8.42, 23.88], [0.435, 8.38, 21.927], [7.437, 7.126, 23.516], [0.435, 0.407, 22.122], [9.186, 4.536, 22.425], [7.446, 3.126, 21.938], [5.682, 8.421, 23.886], [2.059, 0.418, 16.552], [3.937, 8.381, 21.928], [6.881, 8.742, 15.75], [9.378, 5.537, 18.471], [2.2, 4.293, 20.318], [0.371, 1.468, 18.417], [5.735, 0.265, 18.341], [9.216, 4.277, 20.248], [7.441, 8.376, 21.93], [3.935, 5.653, 22.131], [7.434, 9.598, 18.5], [3.94, 0.407, 22.124], [5.686, 4.541, 22.422], [2.188, 3.166, 23.892], [0.389, 9.46, 18.225], [8.923, 1.778, 19.847], [7.387, 4.53, 18.365], [0.434, 7.128, 23.514], [5.892, 6.57, 16.782], [4.036, 8.105, 19.803], [9.185, 0.72, 23.938], [9.279, 9.494, 20.257], [7.438, 5.653, 22.13], [2.183, 4.539, 22.421], [3.938, 3.129, 21.935], [9.304, 2.68, 16.439], [3.823, 2.866, 16.007], [7.774, 1.434, 14.616], [5.3, 8.244, 16.339], [7.233, 6.065, 14.463], [3.838, 4.186, 18.36], [10.105, 3.928, 15.488], [4.038, 8.125, 15.043], [9.826, 8.08, 14.977], [10.215, 6.015, 13.266], [2.303, 9.459, 20.102], [2.366, 4.405, 13.254], [9.655, 3.509, 13.958], [3.579, 1.218, 15.884], [7.898, 2.278, 12.95], [9.395, 0.092, 16.403], [0.585, 4.276, 18.397], [0.899, 4.917, 12.327], [3.694, 6.622, 18.396], [3.095, 1.193, 14.209], [4.895, 4.741, 14.236], [3.204, 4.36, 14.848], [2.168, 5.586, 18.905], [5.858, 6.969, 19.756], [0.602, 9.66, 15.937]]}, "structure_after_r2SCAN": {"cell_angstrom": [10.5, 10.5, 29.0], "elements": "O O O O O Si Si O Si Si Si Si O O O O O O Si O O O Si O Si Si O Si Si O O O O O O Si O O O O Si O O O O Si Si Si O O O Si Si Si O O O O O O O Si O O O Si O O Si Si O O Hf Hf O Hf Hf O Hf O O O O O Hf O O O O Hf O O Hf Hf Hf Hf Hf O Hf O O Hf Hf O O O O O O O O Hf O O Hf O Hf O O O O O Hf O O Hf O O O O O Hf O O O O Hf O Hf O O O Hf O O O O Ti O O V O O O O O O V Ti O O Ti O O O Ti Ti O Ti", "tags": "1110001010101101001111000100110001011100111010110101001111011100011100002121211222111211111221211111222121112222222222212111111221222111211212221111111111111111111111111", "positions_angstrom": [[7.284, 0.655, 9.534], [1.147, 8.056, 9.301], [1.264, 10.38, 14.244], [3.056, 2.138, 5.175], [9.836, 2.84, 7.468], [6.588, 8.017, 8.424], [9.352, 8.293, 11.202], [6.633, 6.939, 7.22], [2.733, 8.246, 9.151], [5.746, 5.693, 6.732], [6.565, 5.252, 13.443], [9.728, 3.36, 5.913], [9.302, 9.645, 10.329], [2.12, 8.418, 16.167], [7.892, 8.933, 8.27], [1.491, 1.383, 12.066], [4.562, 0.267, 6.342], [6.863, 2.815, 7.408], [6.498, 7.563, 11.525], [0.528, 3.667, 11.254], [6.632, 1.547, 11.93], [6.45, 7.413, 9.909], [1.737, 2.535, 6.009], [1.404, 1.349, 7.085], [3.181, 6.99, 6.588], [0.555, 6.6, 9.685], [0.522, 5.616, 8.417], [4.098, 9.515, 7.209], [8.747, 1.55, 15.978], [3.2, 9.93, 12.454], [2.936, 9.624, 8.36], [5.341, 8.984, 8.098], [10.031, 4.957, 6.038], [9.367, 1.755, 11.753], [1.696, 6.51, 6.187], [0.332, 2.074, 11.153], [3.558, 8.333, 10.511], [2.071, 7.658, 13.725], [3.284, 7.019, 8.222], [5.412, 4.876, 8.094], [2.293, 0.532, 13.15], [0.51, 1.646, 9.602], [6.091, 6.164, 12.188], [1.871, 3.975, 6.777], [7.372, 3.971, 12.866], [6.883, 3.196, 5.813], [0.447, 7.62, 13.595], [2.962, 7.565, 15.069], [3.531, 8.483, 6.086], [3.142, 6.036, 15.563], [0.426, 2.668, 5.053], [4.29, 9.485, 11.37], [5.512, 3.273, 8.208], [0.095, 1.511, 8.04], [9.601, 6.947, 10.302], [7.977, 8.024, 11.99], [1.544, 6.061, 10.854], [10.522, 8.492, 12.306], [6.562, 4.777, 5.684], [4.822, 0.266, 10.527], [9.753, 5.578, 16.212], [8.487, 10.198, 9.04], [9.449, 0.382, 7.942], [4.343, 6.039, 6.008], [8.344, 2.953, 5.205], [6.089, 1.285, 10.428], [5.597, 2.667, 9.707], [5.543, 8.751, 12.057], [0.892, 5.282, 6.878], [4.426, 1.811, 5.966], [4.299, 2.592, 7.389], [5.72, 2.302, 5.118], [7.922, 2.091, 23.388], [0.858, 3.141, 19.694], [2.669, 0.947, 23.807], [0.952, 8.28, 19.686], [4.421, 2.098, 23.388], [6.004, 9.785, 20.123], [9.636, 0.444, 18.47], [2.666, 6.201, 23.815], [0.919, 3.351, 21.809], [9.669, 8.641, 23.757], [2.664, 7.148, 20.135], [1.122, 6.886, 18.231], [4.42, 3.022, 19.688], [6.174, 0.947, 23.811], [5.035, 9.231, 17.843], [8.654, 7.379, 17.784], [2.617, 2.02, 20.011], [7.871, 3.339, 19.713], [6.32, 2.023, 19.563], [0.916, 5.876, 22.001], [4.417, 7.351, 23.385], [2.484, 0.604, 18.542], [9.67, 10.009, 22.279], [5.933, 5.649, 18.331], [8.052, 8.289, 19.648], [6.096, 4.488, 20.175], [8.416, 7.213, 15.736], [9.737, 7.144, 19.976], [9.667, 6.199, 23.818], [0.918, 2.094, 23.388], [6.17, 10.012, 22.282], [4.3, 1.439, 18.254], [6.169, 6.203, 23.815], [1.575, 3.911, 15.327], [5.382, 0.579, 16.06], [7.814, 1.545, 17.333], [7.922, 0.626, 21.99], [6.168, 3.389, 23.762], [9.67, 3.386, 23.771], [2.668, 10.015, 22.279], [2.666, 8.642, 23.751], [0.918, 8.602, 21.798], [7.92, 7.348, 23.387], [0.918, 0.629, 21.993], [9.669, 4.758, 22.296], [7.928, 3.349, 21.809], [6.165, 8.643, 23.757], [2.499, 0.546, 16.446], [4.42, 8.603, 21.799], [7.244, 8.896, 15.614], [9.835, 5.744, 18.351], [2.672, 4.519, 20.183], [0.836, 1.674, 18.3], [6.179, 0.481, 18.205], [9.686, 4.499, 20.117], [7.924, 8.598, 21.801], [4.418, 5.875, 22.002], [7.895, 9.823, 18.395], [4.422, 0.629, 21.995], [6.169, 4.763, 22.293], [2.671, 3.388, 23.763], [0.83, 9.662, 18.076], [9.39, 2.004, 19.724], [7.849, 4.734, 18.247], [0.917, 7.35, 23.385], [6.347, 6.741, 16.653], [4.513, 8.315, 19.676], [9.668, 0.942, 23.809], [9.768, 9.714, 20.129], [7.921, 5.875, 22.001], [2.666, 4.762, 22.292], [4.421, 3.351, 21.806], [9.69, 2.84, 16.308], [4.05, 3.019, 15.949], [8.058, 1.548, 14.549], [5.672, 8.403, 16.217], [7.577, 6.116, 14.36], [4.352, 4.369, 18.237], [10.415, 4.096, 15.307], [4.418, 8.241, 14.91], [10.183, 8.185, 14.956], [10.619, 6.052, 13.356], [2.761, 9.675, 19.976], [2.758, 4.533, 13.05], [9.884, 3.618, 13.842], [3.93, 1.375, 15.714], [8.01, 2.299, 12.845], [9.764, 0.272, 16.313], [1.049, 4.484, 18.259], [1.204, 4.983, 12.25], [4.163, 6.824, 18.267], [3.379, 1.386, 14.05], [5.234, 4.758, 14.241], [3.483, 4.461, 14.71], [2.626, 5.814, 18.779], [6.318, 7.183, 19.641], [0.949, 9.766, 15.905]]}, "run_times": ["melt and quench of 2 cells with the learned potential PET-MAD, 64 runs (169 atoms): 1,965 to 6,290 s each on 4 vCPUs (AMD EPYC, Intel Xeon).", "r²SCAN relaxation, 128 runs (169 atoms): 113 to 1,026 s each on 16 vCPUs (AMD EPYC, Intel Xeon).", "HSE06 single point, 4 runs (169 atoms): 698 to 1,092 s each on 16 vCPUs (AMD EPYC, Intel Xeon)."]}